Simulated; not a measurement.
{"subject": "Diffusion of one Hf adatom on bare ZrN(100)", "series": ["Adatoms on bare ZrN(100), in which the adatom changes", "Hf adatoms on bare faces of compounds and semiconductors, in which the substrate changes"], "substrate": "The cell has Zr₃₆N₃₆ and one adatom, in 9.71 × 9.71 Å at 90°, and is 22.4 Å high. The slab was cut from the bulk crystal, with 4 atomic layers. The lowest 2 are held at the bulk's places. Its lattice constants are r²SCAN+rVV10's. The clean slab was relaxed in each semilocal method, also from one random shake, which found nothing lower by over 0.02 eV.", "method": {"r²SCAN+rVV10": "Plane-wave PAW in the DFT code, with a cutoff of 510 eV (the middle of a smooth one), 3 × 3 k-points centred on Γ, Gaussian smearing of 0.15 eV extrapolated to zero, and a dipole correction. Spin is collinear, with a free moment. Each site and saddle is converged to 0.03 eV/Å on DFT's own forces, and each saddle's DFT curvature along its path is negative or nearly zero, unless a doubt says otherwise. Forces had an SCF tolerance of 1e-6 eV an atom, which is looser than the default. Each energy had the default, and the program's search for lower electronic states.", "rev-vdW-DF2": "Converged in the same way in the same cell, with a cutoff of 510 eV. Its points began at r²SCAN+rVV10's, and it had no search of its own for other sites or paths.", "RPBE": "Converged in the same way in the same cell, with a cutoff of 510 eV. Its points began at r²SCAN+rVV10's, and it had no search of its own for other sites or paths.", "search": "The learned potential PET-MAD-S v1.6.0, corrected to this case's 13 r²SCAN+rVV10 points, proposed the structures. From 6 unlike places it found 2 sites and traced 2 paths between sites. Exchange with the surface's atoms isn't covered. Every energy here is DFT's, but which sites a saddle joins, and the stability of each point in other directions, rest on that corrected potential.", "left_out": "The energies have no zero-point or thermal part, and no spin–orbit coupling. The cell is neutral, and the surface has no defects but those named."}, "known_errors": ["Against 87 measured barriers on flat faces, mostly of metals, r²SCAN+rVV10's median error is 26% (0.08 eV), more often too high than too low, which misses our mark of 20%. Between cases that share an adatom or a substrate and differ by over 0.1 eV, it has the right order in 169 of 186 pairs, with a mean error of 47% of the mean difference. The measurements have errors too, and those of different laboratories sometimes differ severalfold. Only 9 of them aren't on metals (Ge(001), Si(001), TiO2(110), graphene), and there the median error is 31% (0.09 eV), or 26% in PBEsol.", "Against 26 measured adsorption energies of metal atoms, nearly all on metals, r²SCAN+rVV10's median error is 26% (0.53 eV; always guessing the measured median gives 15%), and it binds too strongly in 21. That misses our mark of 10%.", "A harder search from other starts, begun on another potential, was made for 19 random cases of this sort (4 slower ones, on the less symmetric faces above all, had not ended, and may do worse). It changed 1 of 18 barriers by over 0.03 eV (+0.12 eV), and 3 more had a value in only one of the searches. Rearranged structures are only met by chance, and it met one over 0.1 eV below the usual search's lowest in 4 of those cases. In one its lowest site was 0.1 eV (3%) lower.", "Thicker or wider slabs of this sort weren't tried with an adatom."], "meanings": "An adsorption energy is from the clean slab and the free atom, and is negative where the atom binds. A barrier for hopping is the highest saddle on the lowest route that was found from the adatom's lowest site to a copy of it, less that site's energy. A structure counts as rearranged, and not as a site, if an atom of the slab has left its place, or if the adatom lies over 2 Å below where it would touch the slab from above (by covalent radii).", "doubts": ["Some of these results are doubtful; see the notes after them."], "energies_eV": {"barrier for hopping, in the easiest direction": {"r²SCAN+rVV10": 1.079, "rev-vdW-DF2": 0.796, "RPBE": 0.897}, "adsorption energy": {"r²SCAN+rVV10": -4.26, "rev-vdW-DF2": -4.106, "RPBE": -3.354}}, "agreement_between_methods": ["The barrier for hopping spans 0.283 eV among these 3 methods, or 31% of their mean size.", "The adsorption energy spans 0.906 eV among these 3 methods, or 23% of their mean size.", "They agree on the sign of each energy that more than one of them gives."], "rates_per_second": {"about": "At 25, 100, 250 and 400 °C, for crossing one copy of that saddle from the site that its barrier counts from, by transition-state theory with no tunnelling or recrossing. Every method takes r²SCAN+rVV10's prefactors, which treat the adatom alone, on a held slab, as a quantum harmonic oscillator. The prefactors haven't been checked against measurements, and an error of 0.1 eV in a barrier changes a rate 49-fold at 25 °C and 5.6-fold at 400 °C.", "hopping, in the easiest direction": {"prefactor": "1.5e12, 1.5e12, 1.5e12, 1.5e12 (from vibrations of 2.2, 2.2 and 4.7 THz at the site, and 3.3 and 4.6 THz across the saddle)", "r²SCAN+rVV10": "8.5e-7, 4.0e-3, 6.0e1, 1.2e4", "rev-vdW-DF2": "5.2e-2, 2.6e1, 3.2e4, 1.6e6", "RPBE": "1.0e-3, 1.1e0, 3.4e3, 2.9e5", "fastest_over_slowest": "6.1e4, 6.6e3, 5.3e2, 1.3e2"}}, "routes_in_r²SCAN+rVV10": {"barrier for hopping, in the easiest direction": "Routes of this height span the whole plane. On the corrected potential one of them has 2 moves, of 1.6 and 1.6 Å, and advances by (0.0, 3.2) Å."}, "sites_and_saddles_in_r²SCAN+rVV10": {"lowest site": {"nearest_neighbours_A": "1 N at 2.03, 4 Zr at 3.10", "height_over_the_clean_slab's_outermost_atom_A": 1.99, "most_displaced_atom_of_the_slab": "Zr, by 0.10 Å", "adatom's_Bader_charge_e": 0.14, "adatom's_Hirshfeld_moment_muB": 0.87, "cell's_moment_muB": 2.36, "change_in_the_work_function_eV": 0.29, "atoms_around_the_adatom_A": "Hf 0.00 0.00 0.00; N 0.00 0.00 -2.03; Zr 1.65 -1.65 -2.04; Zr -1.65 1.65 -2.04; Zr -1.65 -1.65 -2.04; Zr 1.65 1.65 -2.04; N 0.00 3.29 -2.06; N 3.29 0.00 -2.06; N -3.29 0.00 -2.06; N 0.00 -3.29 -2.06"}, "saddle of the hop": {"energy_over_the_lowest_site_eV": 1.079, "nearest_neighbours_A": "1 N at 2.08, 1 N at 2.44, 2 Zr at 2.70", "height_over_the_clean_slab's_outermost_atom_A": 1.82, "most_displaced_atom_of_the_slab": "Zr, by 0.20 Å", "adatom's_Bader_charge_e": 0.57, "adatom's_Hirshfeld_moment_muB": 0.0, "change_in_the_work_function_eV": 0.43, "adatom's_rough_share_of_the_motion_along_the_path": 0.8, "atoms_around_the_adatom_A": "Hf 0.00 0.00 0.00; N 1.22 0.00 -1.69; N -1.77 0.00 -1.69; Zr -0.31 -1.82 -1.98; Zr -0.31 1.82 -1.98; Zr 2.98 -1.64 -1.91; Zr 2.98 1.64 -1.91; N 1.37 -3.30 -1.87; N 1.37 3.30 -1.87"}, "other site 1": {"energy_over_the_lowest_site_eV": 1.052, "nearest_neighbours_A": "2 N at 2.17, 2 Zr at 2.67", "height_over_the_clean_slab's_outermost_atom_A": 1.77, "most_displaced_atom_of_the_slab": "N, by 0.23 Å", "adatom's_Bader_charge_e": 0.66, "adatom's_Hirshfeld_moment_muB": 0.0, "change_in_the_work_function_eV": 0.38, "atoms_around_the_adatom_A": "Hf 0.00 0.00 0.00; N -1.47 0.00 -1.59; N 1.47 0.00 -1.59; Zr 0.00 -1.84 -1.94; Zr 0.00 1.84 -1.94; Zr 3.26 -1.63 -1.87; Zr 3.26 1.63 -1.87; Zr -3.26 1.63 -1.87; Zr -3.26 -1.63 -1.87; N 1.66 3.30 -1.81; N -1.66 -3.30 -1.81; N 1.66 -3.30 -1.81; N -1.66 3.30 -1.81"}}, "clean_surface": {"work_function_eV": {"r²SCAN+rVV10": 2.27, "rev-vdW-DF2": 2.72, "RPBE": 2.16}, "top_layer's_d_band_centre_from_the_Fermi_level_eV": {"r²SCAN+rVV10": {"Zr": 1.39}}}, "free_atom": {"moment_muB": {"r²SCAN+rVV10": 2.0, "rev-vdW-DF2": 2.0, "RPBE": 2.0}}, "notes_on_the_results": {"doubts": ["For the lowest site, saddle of the hop, other site 1 and clean slab, the program warned in r²SCAN+rVV10 that some electron density remains in the middle of the vacuum.", "For the lowest site, saddle of the hop and clean slab, the program warned in rev-vdW-DF2 that some electron density remains in the middle of the vacuum.", "For the lowest site, saddle of the hop and clean slab, the program warned in RPBE that some electron density remains in the middle of the vacuum."]}, "run_times": ["r²SCAN+rVV10 relaxation of a clean slab (72 atoms): 314 s on 16 vCPUs (AMD EPYC).", "search for sites and paths on the learned potential PET-MAD-S v1.6.0 (73 atoms): 64 s on 8 vCPUs (Intel Xeon).", "r²SCAN+rVV10 single points that steer the search in the DFT code, 2 runs (73 atoms): 19 s each on one H100.", "search for sites and paths on the learned potential PET-MAD-S v1.6.0, corrected to the DFT points so far, 2 runs (73 atoms): 111 to 140 s each on 8 vCPUs (AMD EPYC, Intel Xeon).", "r²SCAN+rVV10 points that settle a minimum, and its search for lower states, in the DFT code, 2 runs (73 atoms): 53 to 63 s each on one H100.", "r²SCAN+rVV10 points that settle a saddle, and its search for lower states, in the DFT code (73 atoms): 77 s on one H100.", "r²SCAN+rVV10 single point of a clean slab, with the search for lower states, in the DFT code (72 atoms): 300 s on 16 vCPUs (AMD EPYC).", "r²SCAN+rVV10 states of a free atom in the DFT code (1 atoms): 101 s on 8 vCPUs (AMD EPYC).", "r²SCAN+rVV10 single points for the adatom's vibrations in the DFT code, 2 runs (73 atoms): 30 to 38 s each on one H100.", "rev-vdW-DF2 relaxation of a clean slab, 2 runs (72 atoms): 18 to 188 s each on 16 vCPUs (AMD EPYC).", "rev-vdW-DF2 single point of a clean slab, with the search for lower states, in the DFT code (72 atoms): 168 s on 16 vCPUs (AMD EPYC).", "rev-vdW-DF2 states of a free atom in the DFT code (1 atoms): 42 s on 8 vCPUs (AMD EPYC).", "rev-vdW-DF2 points that settle a minimum, and its search for lower states, in the DFT code (73 atoms): 32 s on one H100.", "rev-vdW-DF2 points that settle a saddle, and its search for lower states, in the DFT code (73 atoms): 73 s on one H100.", "RPBE relaxation of a clean slab, 2 runs (72 atoms): 15 to 161 s each on 16 vCPUs (AMD EPYC).", "RPBE single point of a clean slab, with the search for lower states, in the DFT code (72 atoms): 232 s on 16 vCPUs (AMD EPYC).", "RPBE states of a free atom in the DFT code (1 atoms): 24 s on 8 vCPUs (AMD EPYC).", "RPBE points that settle a minimum, and its search for lower states, in the DFT code (73 atoms): 42 s on one H100.", "RPBE points that settle a saddle, and its search for lower states, in the DFT code (73 atoms): 46 s on one H100."]}